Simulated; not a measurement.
{"formula": "Ni2V2O7", "space_group": "P2_1/c", "property": "phonon spectrum", "method": {"name": "harmonic phonons by finite displacements in r²SCAN+U", "program": "The DFT code for the forces and phonopy 4.13 for the interpolation, with our own scripts for the force constants and sums", "known_error": "In our tests of r²SCAN on magnetic insulators, mostly with a U, the highest optical frequency at Γ, without any longitudinal shift, was typically 1% from the measured one and at worst 35% (17 crystals), and the entropy, which lacks the spins' part, up to 22% too low (4)."}, "notes": ["The force constants are from frozen waves at 8 distinct wavevectors, on a superlattice that is at least 13 Å across.", "The LO–TO splitting is from Born charges and ε∞ found by perturbation theory with PBEsol+U, on the crystal as relaxed in PBEsol+U, with a U of 6.2 eV on Ni and 2.4 eV on V, so the longitudinal modes and the highest frequency are less sure than the rest.", "The optical frequencies at Γ are without the shift of the longitudinal modes.", "The sums over the modes are given whether or not the crystal survives to each temperature, and leave out anharmonicity, thermal expansion and the spins' part.", "An instability between the calculated wavevectors could be missed, as could a weak one to a uniform strain.", "The Debye temperature is that of a Debye spectrum with the same mean frequency, and can lie far from the usual one, which rests on the sound waves.", "The dispersion's lines are in the reciprocal axes of the conventional cell, and run from Γ up to the wave that doubles the primitive cell. A point with * is interpolated, which is least sure for the lowest branches, and can make a real mode imaginary. At ζ = 0 the longitudinal modes have their shift for that direction. Only the lowest and the highest modes are listed, and … stands for the rest.", "Wavevectors q are in the reciprocal axes of the conventional cell.", "The remaining notes are on the crystal's structure and ground state.", "In our tests on oxides of divalent Mn or Ni, the gap in r²SCAN with a U was mostly too narrow, by up to 1.8 eV.", "r²SCAN+U can choose the wrong magnetic order, or give one to a crystal that really has none."], "caution": "The crystal's structure or ground state is in some doubt; see the notes after the results.", "structure": {"cell": {"a": 6.533, "b": 8.295, "c": 9.361, "beta": 99.97}, "sites": [["Ni", "4e", 0.1463, 0.1215, 0.4633], ["Ni", "4e", 0.3035, 0.1127, 0.1792], ["V", "4e", 0.1942, 0.0191, 0.8128], ["V", "4e", 0.362, 0.7404, 0.0315], ["O", "4e", 0.0282, 0.0836, 0.2477], ["O", "4e", 0.1467, 0.6206, 0.9933], ["O", "4e", 0.1691, 0.1307, 0.9599], ["O", "4e", 0.2557, 0.1416, 0.6813], ["O", "4e", 0.3207, 0.6256, 0.6519], ["O", "4e", 0.3961, 0.6305, 0.3763], ["O", "4e", 0.4272, 0.1262, 0.3949]], "relaxed_in": "r²SCAN+U (U = 2.4 eV on Ni and 1 eV on V)", "starting_structure": "a measured one from the Crystallography Open Database"}, "values": {"has_imaginary_modes": false, "highest_frequency_cm-1": 995, "optical_frequencies_at_gamma_cm-1": [111, 113, 114, 117, 122, 123, 127, 133, 135, 138, 144, 147, 150, 158, 160, 169, 171, 173, 174, 175, 179, 181, 185, 187, 188, 197, 198, 203, 205, 211, 217, 219, 219, 224, 229, 231, 233, 238, 239, 240, 252, 263, 266, 268, 268, 277, 281, 282, 287, 287, 289, 291, 298, 299, 302, 303, 305, 306, 310, 310, 315, 320, 326, 331, 332, 337, 337, 345, 346, 353, 356, 363, 368, 369, 370, 372, 373, 379, 390, 401, 402, 404, 406, 416, 420, 422, 424, 427, 435, 437, 442, 445, 446, 456, 462, 468, 474, 578, 580, 594, 601, 631, 644, 651, 664, 790, 791, 792, 795, 797, 806, 817, 822, 825, 828, 836, 856, 856, 863, 865, 870, 878, 885, 892, 894, 947, 962, 966, 972], "highest_longitudinal_frequency_at_gamma_cm-1": 995, "frequencies_at_zone_boundary_cm-1": {"q = (0, 0, 1/2)": [61, 61, 68, 68, 109, 109, 123, 123, 129, 129, 137, 137, 141, 141, 146, 146, 152, 152, 161, 161, 171, 171, 177, 177, 185, 185, 192, 192, 200, 200, 206, 206, 215, 215, 227, 227, 228, 228, 231, 231, 235, 235, 242, 242, 263, 263, 268, 268, 275, 275, 284, 284, 288, 288, 291, 291, 303, 303, 307, 307, 310, 310, 316, 316, 324, 324, 332, 332, 338, 338, 350, 350, 354, 354, 364, 364, 366, 366, 381, 381, 385, 385, 401, 401, 412, 412, 414, 414, 421, 421, 434, 434, 440, 440, 444, 444, 457, 457, 473, 473, 588, 588, 592, 592, 637, 637, 669, 669, 793, 793, 797, 797, 807, 807, 825, 825, 830, 830, 850, 850, 864, 864, 871, 871, 890, 890, 894, 894, 956, 956, 976, 976], "q = (0, 1/2, 0)": [71, 71, 74, 74, 115, 115, 118, 118, 122, 122, 133, 133, 137, 137, 147, 147, 158, 158, 165, 165, 165, 165, 173, 173, 184, 184, 187, 187, 192, 192, 215, 215, 218, 218, 227, 227, 231, 231, 234, 234, 246, 246, 249, 249, 255, 255, 266, 266, 270, 270, 279, 279, 285, 285, 294, 294, 302, 302, 305, 305, 314, 314, 318, 318, 329, 329, 330, 330, 336, 336, 349, 349, 358, 358, 363, 363, 365, 365, 378, 378, 385, 385, 394, 394, 408, 408, 416, 416, 430, 430, 437, 437, 439, 439, 448, 448, 457, 457, 470, 470, 581, 581, 598, 598, 631, 631, 686, 686, 793, 793, 798, 798, 802, 802, 819, 819, 830, 830, 860, 860, 865, 865, 873, 873, 880, 880, 890, 890, 950, 950, 989, 989], "q = (1/2, 0, 0)": [85, 87, 90, 92, 115, 119, 121, 134, 135, 139, 142, 144, 145, 146, 156, 156, 157, 157, 161, 161, 168, 172, 176, 181, 184, 185, 192, 193, 195, 196, 199, 203, 207, 217, 220, 221, 225, 228, 229, 233, 236, 247, 247, 250, 252, 264, 264, 265, 266, 268, 282, 284, 286, 287, 287, 294, 296, 302, 303, 305, 307, 314, 315, 316, 316, 326, 326, 336, 342, 345, 348, 354, 356, 360, 364, 366, 374, 375, 378, 381, 382, 387, 395, 400, 409, 410, 412, 415, 426, 427, 430, 434, 439, 442, 445, 451, 456, 463, 463, 466, 577, 583, 595, 601, 643, 643, 653, 656, 782, 788, 795, 795, 797, 810, 814, 820, 829, 830, 848, 853, 865, 865, 873, 873, 887, 905, 906, 928, 948, 963, 965, 968], "q = (0, 1/2, 1/2)": [87, 87, 91, 91, 93, 93, 94, 94, 131, 131, 141, 141, 146, 146, 150, 150, 154, 154, 158, 158, 168, 168, 179, 179, 181, 181, 198, 198, 199, 199, 210, 210, 213, 213, 218, 218, 226, 226, 233, 233, 240, 240, 249, 249, 256, 256, 260, 260, 265, 265, 278, 278, 293, 293, 293, 293, 299, 299, 306, 306, 319, 319, 322, 322, 329, 329, 331, 331, 341, 341, 346, 346, 358, 358, 362, 362, 372, 372, 375, 375, 389, 389, 390, 390, 412, 412, 414, 414, 428, 428, 432, 432, 442, 442, 450, 450, 453, 453, 472, 472, 590, 590, 597, 597, 633, 633, 678, 678, 789, 789, 795, 795, 807, 807, 814, 814, 836, 836, 847, 847, 865, 865, 872, 872, 886, 886, 892, 892, 954, 954, 985, 985], "q = (1/2, 0, 1/2)": [92, 92, 102, 102, 116, 116, 117, 117, 133, 133, 145, 145, 150, 150, 158, 158, 159, 159, 166, 166, 172, 172, 177, 177, 185, 185, 188, 188, 200, 200, 204, 204, 209, 209, 215, 215, 226, 226, 233, 233, 238, 238, 243, 243, 252, 252, 260, 260, 274, 274, 282, 282, 286, 286, 291, 291, 301, 301, 309, 309, 310, 310, 314, 314, 316, 316, 335, 335, 336, 336, 350, 350, 364, 364, 371, 371, 376, 376, 378, 378, 385, 385, 402, 402, 405, 405, 413, 413, 420, 420, 436, 436, 440, 440, 444, 444, 456, 456, 470, 470, 588, 588, 594, 594, 641, 641, 654, 654, 786, 786, 790, 790, 808, 808, 817, 817, 833, 833, 845, 845, 861, 861, 874, 874, 891, 891, 919, 919, 957, 957, 968, 968], "q = (1/2, 1/2, 0)": [96, 96, 101, 101, 113, 113, 116, 116, 120, 120, 141, 141, 149, 149, 156, 156, 158, 158, 167, 167, 170, 170, 181, 181, 183, 183, 195, 195, 200, 200, 208, 208, 209, 209, 219, 219, 228, 228, 231, 231, 237, 237, 249, 249, 254, 254, 263, 263, 269, 269, 280, 280, 284, 284, 295, 295, 298, 298, 303, 303, 307, 307, 316, 316, 323, 323, 334, 334, 337, 337, 342, 342, 363, 363, 365, 365, 376, 376, 381, 381, 389, 389, 400, 400, 410, 410, 414, 414, 417, 417, 437, 437, 443, 443, 451, 451, 457, 457, 466, 466, 580, 580, 600, 600, 640, 640, 655, 655, 786, 786, 796, 796, 799, 799, 819, 819, 831, 831, 854, 854, 857, 857, 874, 874, 883, 883, 918, 918, 952, 952, 978, 978], "q = (1/2, 1/2, 1/2)": [102, 102, 115, 115, 117, 117, 121, 121, 125, 125, 128, 128, 139, 139, 143, 143, 160, 160, 167, 167, 178, 178, 186, 186, 190, 190, 192, 192, 195, 195, 206, 206, 208, 208, 212, 212, 228, 228, 233, 233, 239, 239, 248, 248, 255, 255, 257, 257, 273, 273, 281, 281, 288, 288, 295, 295, 301, 301, 302, 302, 309, 309, 314, 314, 320, 320, 326, 326, 340, 340, 344, 344, 362, 362, 368, 368, 379, 379, 379, 379, 394, 394, 399, 399, 411, 411, 414, 414, 420, 420, 436, 436, 442, 442, 448, 448, 459, 459, 465, 465, 590, 590, 594, 594, 642, 642, 652, 652, 788, 788, 797, 797, 812, 812, 813, 813, 824, 824, 841, 841, 863, 863, 872, 872, 882, 882, 920, 920, 959, 959, 972, 972]}, "dispersion_cm-1": {"(ζ, 0, 0)": {"ζ = 0": [0, 0, 0, 111, 113, 114, 117, 122, 123, 127, 133, 135, 138, 144, 147, 150, 158, "…", 930, 947, 963, 966, 972], "ζ = 1/4*": [44, 46, 85, 112, 112, 116, 120, 124, 127, 129, 131, 139, 142, 145, 146, "…", 929, 947, 963, 965, 970], "ζ = 1/2": [85, 87, 90, 92, 115, 119, 121, 134, 135, 139, 142, 144, 145, 146, 156, "…", 928, 948, 963, 965, 968]}, "(0, ζ, 0)": {"ζ = 0": [0, 0, 0, 111, 113, 114, 117, 122, 123, 127, 133, 135, 139, 144, 147, 150, 158, "…", 894, 947, 962, 972, 995], "ζ = 1/4*": [37, 39, 66, 100, 106, 114, 116, 117, 124, 126, 126, 137, 139, 142, 147, "…", 893, 948, 956, 981, 994], "ζ = 1/2": [71, 71, 74, 74, 115, 115, 118, 118, 122, 122, 133, 133, 137, 137, 147, 147, 158, 158, 165, 165, 165, 165, 173, 173, 184, 184, 187, 187, 192, 192, "…", 873, 873, 880, 880, 890, 890, 950, 950, 989, 989]}, "(0, 0, ζ)": {"ζ = 0": [0, 0, 0, 111, 113, 114, 117, 122, 123, 127, 133, 135, 138, 144, 147, 150, 158, "…", 895, 947, 966, 972, 978], "ζ = 1/4*": [31, 35, 60, 89, 96, 120, 125, 126, 127, 128, 131, 138, 142, 144, 145, "…", 895, 949, 962, 974, 977], "ζ = 1/2": [61, 61, 68, 68, 109, 109, 123, 123, 129, 129, 137, 137, 141, 141, 146, 146, 152, 152, 161, 161, 171, 171, 177, 177, 185, 185, 192, 192, 200, 200, "…", 871, 871, 890, 890, 894, 894, 956, 956, 976, 976]}}, "density_of_states": {"bin_width_cm-1": 50, "percent_of_modes": [0, 2, 9, 11, 11, 10, 11, 9, 9, 3, 0, 3, 2, 2, 0, 3, 5, 6, 1, 3]}, "mean_frequency_cm-1": 403, "mean_frequency_by_element_cm-1": {"Ni": 217, "V": 408, "O": 455}, "debye_temperature_of_the_mean_frequency_K": 773, "widest_gap_cm-1": 102, "branch_groups": [{"branches": 100, "range_cm-1": [0, 475], "kinetic_energy_percent": {"O": 60, "Ni": 24, "V": 16}}, {"branches": 4, "range_cm-1": [577, 601], "kinetic_energy_percent": {"O": 72, "V": 28}}, {"branches": 2, "range_cm-1": [631, 644], "kinetic_energy_percent": {"O": 74, "V": 26}}, {"branches": 2, "range_cm-1": [651, 705], "kinetic_energy_percent": {"O": 75, "V": 24}}, {"branches": 20, "range_cm-1": [782, 930], "kinetic_energy_percent": {"O": 76, "V": 24}}, {"branches": 4, "range_cm-1": [947, 995], "kinetic_energy_percent": {"O": 77, "V": 23}}], "zero_point_energy_meV_per_atom": 75.0, "vibrational_free_energy_meV_per_atom": {"50 K": 75, "100 K": 74, "200 K": 66, "298 K": 52, "600 K": -27, "1000 K": -186}, "vibrational_entropy_J_per_K_mol_atoms": {"50 K": 0.7, "100 K": 3.6, "200 K": 11.0, "298 K": 17.5, "600 K": 31.9, "1000 K": 43.9}, "isochoric_heat_capacity_J_per_K_mol_atoms": {"50 K": 2.0, "100 K": 7.0, "200 K": 14.3, "298 K": 18.1, "600 K": 22.6, "1000 K": 24.0}, "isochoric_specific_heat_at_298_K_J_per_g_K": 0.602, "mean_on_site_force_constant_N_per_m": {"Ni": 189, "V": 743, "O": 253}, "rms_displacement_along_one_axis_at_298_K_Å": {"Ni": 0.07, "V": 0.065, "O": 0.085}, "rms_displacement_along_one_axis_at_0_K_Å": {"Ni": 0.04, "V": 0.037, "O": 0.057}, "rms_displacement_by_axis_at_298_K_Å": {"Ni": {"a": 0.071, "b": 0.07, "c": 0.069}, "V": {"a": 0.066, "b": 0.062, "c": 0.067}, "O": {"a": 0.087, "b": 0.083, "c": 0.084}}}, "ground_state": {"method": "r²SCAN+U", "program": "dft", "energy_above_hull_meV_per_atom": 0, "magnetic_order": "antiferromagnetic", "kind_of_order_is_decided_in_this_method": false}, "notes_on_the_results": {"notes": ["The zone's boundary is listed only where a wave doubles the cell. The softest mode there has 36% of its kinetic energy on Ni, 33% on O and 31% on V, and moves the atoms mostly along a.", "The forces are those of its calculated antiferromagnetic order at 0 K.", "The remaining notes are on the crystal's structure and ground state.", "The magnetic order is undecided, since the lowest states are too close to rank with confidence."]}, "run_times": {"this_property": ["r²SCAN+U single point, 298 runs (spin-polarised): from 53 s (44 atoms, 32 k-points) to 5.9 min (88 atoms, 16 k-points) on 16 vCPUs (AMD EPYC), summing to 14 h.", "PBEsol+U single point, 2 runs (44 atoms, spin-polarised): 92 s (24 k-points) and 3.2 min (72 k-points) on 4 vCPUs (Intel Xeon Platinum 8488C).", "PBEsol+U relaxation (44 atoms, 24 k-points, spin-polarised, 5 steps): 74 s on 4 vCPUs (AMD EPYC 9R05).", "PBEsol+U single point with band energies, 2 runs (44 atoms, 72 k-points, spin-polarised): 5 s (bands at 17 k-points) and 6 s (bands at 72 k-points) on one H100 GPU.", "PBEsol+U single point with band energies (44 atoms, 72 k-points, bands at 10 k-points, spin-polarised): 2.0 min on 4 vCPUs (AMD EPYC 9R45).", "PBEsol+U DFPT permittivity and Born charges with their ground state (44 atoms, 36 k-points, 4×4×4 k-mesh for the field's response in a reduced basis, spin-polarised): 15 min on 32 vCPUs (AMD EPYC).", "phonopy, phonon spectrum and thermal properties from given force constants (44 atoms): 15 s on 4 vCPUs (AMD EPYC).", "phonopy, phonon density of states from given force constants (44 atoms): 5 s on 4 vCPUs (AMD EPYC).", "phonopy, phonon dispersion from given force constants (44 atoms): 3 s on 4 vCPUs (AMD EPYC).", "Together these used 238 vCPU-hours and 11 s of an H100."]}}